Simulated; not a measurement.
{"formula": "Lu5GaS9", "space_group": "P-1", "property": "point defect", "of": {"defect": "Zr on Lu's site", "site": ["Lu", "2i", 0.361, 0.1575, 0.7668]}, "method": {"name": "r²SCAN supercell at one k-point, searched from several starting structures in PBEsol, corrected for its size, and set against HSE06's band edges", "program": "VASP 6.6.1, with our DFT code for the band edges and the permittivity, and pydefect 0.10.1 for the correction"}, "notes": ["Where Zr has a partly filled d or f shell, its levels are less sure, since r²SCAN misplaces such a shell.", "The remaining notes are on the crystal's structure and ground state.", "The gap in r²SCAN is typically 20 to 30% too narrow, by our tests."], "caution": "Some of these results are doubtful; see the notes after them.", "structure": {"cell": {"a": 7.745, "b": 10.045, "c": 10.147, "alpha": 106.29, "beta": 100.27, "gamma": 101.86}, "sites": [["Lu", "2i", 0.0358, 0.1891, 0.4565], ["Lu", "2i", 0.1375, 0.8537, 0.2227], ["Lu", "2i", 0.2486, 0.4896, 0.0101], ["Lu", "2i", 0.3097, 0.8218, 0.8782], ["Lu", "2i", 0.361, 0.1575, 0.7668], ["Ga", "2i", 0.3772, 0.5978, 0.4747], ["S", "2i", 0.0484, 0.6678, 0.9572], ["S", "2i", 0.0869, 0.9819, 0.8147], ["S", "2i", 0.1396, 0.3217, 0.7359], ["S", "2i", 0.1884, 0.6634, 0.6097], ["S", "2i", 0.2324, 0.0038, 0.4942], ["S", "2i", 0.3258, 0.3508, 0.3996], ["S", "2i", 0.3493, 0.6766, 0.2794], ["S", "2i", 0.418, 0.9923, 0.1545], ["S", "2i", 0.4801, 0.3338, 0.0393]], "relaxed_in": "r²SCAN", "starting_structure": "a measured one from the Crystallography Open Database"}, "values": {"host_band_gap_eV": 2.76, "stable_charges": [1, 0], "further_charges_may_be_stable": true, "transition_levels": [{"charges": "+1/0", "above_valence_band_eV": 2.1, "below_conduction_band_eV": 0.66, "kind": "electron localised at the defect"}], "formation_energy_with_fermi_level_at_valence_band_top_eV": {"+1": -1.5, "0": 0.6, "-1": 3.46, "-2": 6.6}, "formation_energy_with_fermi_level_in_mid_gap_eV": -0.12, "growth_for_these_energies": {"favours_the_defect": "most", "chemical_potentials_from_elements_at_0_K_eV": {"Zr": -3.44, "Lu": -4.36}, "in_equilibrium_with": ["solid Lu₂S₃ (structure by analogy)", "solid GaS from the Materials Project", "solid ZrS₂ from the Materials Project"]}, "unpaired_electrons": {"+1": 0, "0": 1}, "capture_of_a_carrier": {"charge_before": 0, "captures": "hole", "zero_phonon_line_eV": 2.1, "relaxation_energy_eV": 0.41, "mean_phonon_energy_meV": 30, "huang_rhys_factor": 13.4, "classical_barrier_to_nonradiative_capture_eV": 1.76, "emission_peak_if_radiative_eV": 1.69, "emission_width_at_300_K_eV": 0.36}}, "ground_state": {"method": "r²SCAN", "program": "our DFT code", "energy_above_hull_meV_per_atom": 0, "magnetic_order": "none"}, "notes_on_the_results": {"notes": ["Charges from +1 to −3 were calculated, in a supercell of 60 atoms whose images lie 11.4 Å apart. There, at one mean-value k-point, away from Γ, VASP relaxed 22 defect structures with PBEsol, and then, with r²SCAN, the best at each charge that the defect held. A relaxation stops, often at its first step in the second functional, once it is predicted to gain under 4 meV more in the first or 8 meV in the second, and that gain is counted. One that runs out of steps may have up to 50 meV left. The size correction (after Kumagai and Oba) uses a static permittivity of 12.2 to 13.5 by axis. Of three sites it is on the one that is lowest at a charge of +1, by 0.01 and 0.17 eV in PBEsol. Its other charges were started only there, and on another site its levels may differ. Of the five sites that Lu has, only three were calculated.", "Aligned by the mean electrostatic potential, HSE06's valence-band top lies 0.39 eV below r²SCAN's, and its conduction-band bottom 0.20 eV above r²SCAN's, whose gap is 2.17 eV with the supercell's settings. Unless it is said below, a deep level stays put while those edges move, so its depth changes by that edge's shift.", "At the level (+1/0) the electron is localised on a single Zr (one with 6 S neighbours). Its energy is taken from the orbital that it fills, in the distorted cell with that orbital empty, since r²SCAN would spread it out, and moves with the conduction-band bottom from r²SCAN to HSE06. It isn't known whether the defect can turn negative, since no starting structure put a second electron into the first one's distortion.", "At a charge of +1, it has 6 S at 2.54 to 2.64 Å, where Lu had 6 S at 2.65 to 2.70 Å. At a charge of 0 the defect has the localised electron. 65% of its orbital is on one Zr. The Zr's 6 bonds to S, of 2.54 to 2.64 Å, lengthen by between 0.00 and 0.08 Å.", "At a charge of 0 the defect can capture a hole from the valence-band top, which frees 2.10 eV. The atoms then move, by 2.4 amu^½ Å in mass-weighted distance, and give 0.41 eV to phonons, so the emission peaks at 1.69 eV. Of that relaxation, 0.18 eV is the correction for the cell's size, mostly for the ions' polarisation beyond it. The motion and its forces are only those within the cell. By the forces that set off that motion, the phonons' mean energy is 30 meV, and so the Huang–Rhys factor is 13. That makes the band 0.26 eV wide at half its height in the cold, and 0.36 eV at 300 K. The two states' parabolas cross 1.8 eV up, which is the classical barrier to capture without light. Any error in HSE06's gap passes into these energies. Stiff modes rule the phonons' mean energy, so the Huang–Rhys factor is a lower bound. In our tests in GaN, this method's emission peaks were 0.15 to 0.9 eV too low.", "With the Fermi level less than 1.50 eV above the valence-band top its energy is below zero, so it would form until it had pushed the Fermi level back.", "Only the nearest neighbours are listed, so longer bonds may be left out. HSE06 often makes so wide a gap too narrow, by a few tenths of an eV or, in the widest, by over 2 eV, so levels may lie further from one edge or both than is given, and one just inside the true gap may be missed. The edges' error also passes into the formation energies of charged states, and of those with a shallow or localised carrier."], "on_the_method": {"known_error": "Twenty donors' levels were 0.15 eV from measured ones on average, but the seven deeper than 0.1 eV were 0.4 off and the worst 1.4; formation energies were 0.5 eV off for Schottky and Frenkel pairs, nearly all in halides, and a like calculation of neutral oxygen vacancies was 0.8 eV off."}}, "run_times": {"this_property": ["Our DFT code, r²SCAN single point (30 atoms, 12 k-points): 46 s on 4 vCPUs (Intel Xeon).", "Our DFT code, HSE06 single point (30 atoms, 12 k-points): 3.4 min on 32 vCPUs (Intel Xeon).", "Our DFT code, r²SCAN single point with band energies (30 atoms, 36 k-points, bands at 4 k-points): 12 s on 16 vCPUs (AMD EPYC).", "Our DFT code, r²SCAN DFPT Γ-point phonons, permittivity and Born charges with their ground state (30 atoms, 36 k-points, further k-points of its own for the field's response): 5.4 min on 16 vCPUs (AMD EPYC).", "pydefect, finite-size charge corrections, 30 runs: 2 to 5 s each on 4 vCPUs, summing to 81 s.", "Its runs, timed or not, include those on the perfect crystal, and any on an element, but not those behind its hull of competing phases."]}}